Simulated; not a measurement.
{"formula": "NiAsTe4", "space_group": "P2/m", "property": "relaxed structure and formation energy", "method": {"name": "r²SCAN+rVV10", "program": "dft", "known_error": "On layered crystals in our tests, it missed measured formation enthalpies by 0.08 eV per atom and volumes by 1.9% on average. Its competing phases and elements may have used any of our builds. Put on one zero, their energies agreed within 0.13 meV per atom in nine of ten, but about one magnetic run in fifty ended in another state."}, "notes": ["A learned potential took the relaxation's first steps, and DFT finished it. No distortion of lower symmetry was looked for, except any that an order of spins or orbitals brings, so the crystal may be unstable against one.", "The values with spin–orbit coupling rest on a further run, with no atom moved. All the others leave it out.", "The hull is built from a list of measured and predicted phases of these elements, in the same method. Most of those were relaxed by a learned potential and then loosely by DFT, which in a few left the potential's cell as it was.", "In our tests the cohesive energies of 22 transition metals missed by 0.4 eV per atom on average, and a compound carries its elements' errors in proportion.", "The states at the Fermi level are averaged over about 0.1 eV.", "A label such as Te1 counts that element's sites, in the structure's order.", "The formation energy is relative to ferromagnetic fcc Ni, grey As and trigonal Te.", "Our list of phases has no other structure of this formula, so none was compared."], "structure": {"cell": {"a": 6.521, "b": 3.838, "c": 6.615, "beta": 109.41}, "sites": [["Ni", "1a", 0, 0, 0], ["As", "1f", 0, 0.5, 0.5], ["Te", "2m", 0.2637, 0, 0.7797], ["Te", "2n", 0.2388, 0.5, 0.2178]], "relaxed_in": "r²SCAN+rVV10", "before_relaxation": {"source": "a calculated one from the Alexandria database", "space_group": "P2/m", "cell": {"a": 6.473, "b": 3.855, "c": 6.788, "beta": 108.96}, "sites": [["Ni", "1a", 0, 0, 0], ["As", "1f", 0, 0.5, 0.5], ["Te", "2m", 0.2668, 0, 0.782], ["Te", "2n", 0.2396, 0.5, 0.2145]]}}, "values": {"formation_energy_eV_per_atom": -0.036, "energy_above_hull_meV_per_atom": 100, "cohesive_energy_eV_per_atom": 3.03, "band_gap_eV": 0.0, "states_at_fermi_level_per_eV_per_atom": 0.58, "unenhanced_sommerfeld_coefficient_mJ_per_K2_per_mol_of_atoms": 1.37, "density_g_per_cm3": 6.85, "volume_Å3_per_atom": 26.03, "magnetic_order": "none", "formation_energy_with_spin_orbit_eV_per_atom": -0.044, "band_gap_with_spin_orbit_eV": 0.0, "states_at_fermi_level_with_spin_orbit_per_eV_per_atom": 0.55, "dimensions_of_bonding": 2, "is_polar": false, "nearest_neighbours_Å": {"Ni–Te": 2.59, "As–Te": 2.8}, "neighbours": {"Ni": "6 Te (4 at 2.59 and 2 at 2.60 Å) [NiTe₆ octahedron, angles 84 to 96°]", "As": "6 Te (2 at 2.80 and 4 at 2.82 Å)", "Te1": "1 Ni at 2.60 Å and 2 As at 2.82 Å", "Te2": "2 Ni at 2.59 Å and 1 As at 2.80 Å"}, "shortest_distances_of_other_pairs_Å": {"Ni–Ni": 3.84}, "lowest_mixture_of_other_formulas": [{"formula": "Te", "share_of_atoms": 0.5}, {"formula": "NiAs2", "space_group": "Pnnm", "share_of_atoms": 0.25, "formation_energy_eV_per_atom": -0.299, "structure_is_from": "the Materials Project"}, {"formula": "NiTe2", "space_group": "P-3m1", "share_of_atoms": 0.25, "formation_energy_eV_per_atom": -0.245, "structure_is_from": "the Materials Project"}], "energy_above_that_mixture_meV_per_atom": 100}, "notes_on_the_results": {"notes": ["The strongest bonds, judged by their lengths, form layers, and the shortest contact between those is Te–Te at 3.47 Å.", "No lower state came from starting with parallel or opposed spins."]}, "run_times": {"relaxation_and_ground_state": ["The learned potential PET-OMat, first guess at the structure, which DFT may not use (6 atoms): 10 s on 4 vCPUs (AMD EPYC).", "r²SCAN+rVV10 single point, 6 runs (6 atoms): from 9 s (240 k-points, light settings) to 12 s (54 k-points, spin-polarised) on 4 vCPUs (AMD EPYC), summing to 62 s.", "r²SCAN+rVV10 single point, 7 runs (spin-polarised, light settings): from 7 s (6 atoms, 224 k-points) to 11 s (12 atoms, 120 k-points) on 16 vCPUs, summing to 65 s.", "r²SCAN+rVV10 relaxation, 2 runs (6 atoms): 18 s (240 k-points, 9 steps) and 41 s (588 k-points, 7 steps) on 16 vCPUs (AMD EPYC).", "r²SCAN+rVV10 single point with band energies (6 atoms, 294 k-points, bands at 394 k-points): 15 s on 16 vCPUs (AMD EPYC).", "r²SCAN+rVV10 single point with density of states (6 atoms, 128 k-points, 1,024-point k-mesh for the density of states): 12 s on 16 vCPUs (AMD EPYC).", "r²SCAN+rVV10+SOC single point with density of states (6 atoms, 128 k-points, 1,024-point k-mesh for the density of states): 24 s on 16 vCPUs (AMD EPYC).", "Together these used 51 vCPU-minutes."]}}